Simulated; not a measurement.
{"title": "CF₂ inserting into the Si–Si back bond of (*Si)₂(*SiH)SiH, on Si(100)-(2×1), with one H on each dimer atom", "sort": "insertion into a back bond", "process": "chemical etching, by neutral molecules or atoms in a vacuum, with no ions, light or solvent", "equation": "(*Si)₂(*SiH)SiH + CF₂(g) → (*Si)(*SiH)SiH–CF₂–*Si", "notation": "A star marks an atom that is bound to the rest of the solid, a dot a dangling bond, and (g) one molecule or atom in the gas.", "surface": "Si(100)-(2×1), with one H on each dimer atom.", "molecules": ["CF₂, difluorocarbene"], "series": [{"series": "An insertion into one of a surface atom's bonds (the surface: Si(100)-(2×1), with one H on each dimer atom; the site: 1; the bond: to *Si (a back bond); the atom's end groups: H; the atom's bonds to the solid: 3)", "what_changes": "the etchant", "here": "CF₂"}, {"series": "An insertion into one of a surface atom's bonds (the etchant: CF₂; the surface: Si(100)-(2×1), with one H on each dimer atom; the site: 1; the atom's end groups: H; the atom's bonds to the solid: 3; the kind of bond: one to the solid)", "what_changes": "the bond", "here": "to *Si (a back bond)"}, {"series": "An insertion into one of a surface atom's bonds (the etchant: CF₂; the atom's end groups: H; the atom's bonds to the solid: 3; the kind of bond: one to the solid)", "what_changes": "the surface and its site, and where an atom has unlike bonds the one that breaks", "here": "Si(100)-(2×1), with one H on each dimer atom; site 1; (*Si)₂(*SiH)SiH; bond to *Si (a back bond)"}], "method": {"slab": "The slab was cut from the bulk crystal, with 7 atomic layers and an H-capped back. The lowest 2 layers and their H are held. For this record DFT relaxed all but the 32 held atoms of the slab's 80 (Si₅₆H₂₄), in a periodic cell of 10.87 by 10.87 Å at 90° (1.18 nm²) that is 25 Å high.", "dft": "Plane-wave PAW DFT, with a cutoff of 570 eV (around which the plane waves fade out), a 2×2 mesh of k-points shifted from Γ by 0.5 and 0.5 of a step, Gaussian smearing of 0.01 eV and a dipole correction. Each gas is one molecule in a box, at the same cutoff. Structures were converged on r²SCAN+rVV10's own forces, to 0.03 eV/Å unless a doubt says otherwise, by our optimiser, in which a learned potential only chooses the next point. Each energy is then a single point with a search for lower electronic states, magnetic ones included. The values in HSE06-D3(BJ), rev-vdW-DF2, RPBE and ωB97M-V are such single points on r²SCAN+rVV10's structures, and not those methods' own minima or saddles. RPBE has no dispersion term, so can put a state that dispersion binds, as it does a large adsorbed molecule, far too high.", "search": "Paths were searched with the potential PET-MAD (PET-MAD-S 1.6, learned from r²SCAN without spin), with D3(BJ) added. From 2 choices of reacting atoms it relaxed 96 poses with the bonds half made, tried to climb from 2 of them to saddles, and drove the bonds from 10 other starts, and found 8 paths, repeats included. 6 of the lowest paths were then tried in DFT. The record gives one that runs downhill from the gas if there is one, and otherwise the lowest, preferring those without side reactions. Each saddle has a negative curvature in DFT, and was followed down on both sides. A lower path, or another reaction altogether, may exist. Any barrier between the gas and the path's start wasn't searched for in DFT. Beside those counts, a second search from 22 new starts, with another learned potential, offered DFT two further paths. The lowest product was also sought by a second search, from new starts.", "clusters": "A value “on a cluster” is the slab's in ωB97M-V, plus the named method's less ωB97M-V's on CH16F2Si9, which is cut from each structure around the reacting atoms, with H on its 12 cut bonds. A gas is its own cluster. Those runs are the DFT code's, all-electron and scalar-relativistic, with the functionals in x2c-TZVPPall with added diffuse functions, and with no counterpoise correction. CCSD(T) is on restricted Hartree–Fock orbitals, with a frozen core and frozen natural orbitals, in x2c-TZVPPall, and MP2 adds the step to x2c-QZVPPall with diffuse functions, without extrapolating. Whatever the cluster leaves out, such as most of a molecule's binding by dispersion, stays the hybrid's. As a test of the cut, the change from r²SCAN+rVV10 to ωB97M-V in the barrier differs by 0.06 eV between cluster and slab, or 35% of that value.", "zero_point_terms": "They are harmonic, from the vibrations of 13 atoms at and around the reacting bonds, with all the others held.", "warnings": "The optimiser's points go through the program's interface for dynamics, which can warn of a trajectory's energy whenever the search jumps to an unrelated structure. A real change of electronic state at a given structure shows against its single point, and is then listed as a doubt."}, "known_errors": ["Where 17 saddles from the same search were set against experiments, mostly for small molecules on silicon and metals, r²SCAN+rVV10's energy from the gas was off by 0.38 eV on average (70% of their mean size), and too low in 16. Against seven measured activation energies of eliminations from silanes, halodisilanes and germanes in the gas, r²SCAN+rVV10 with zero-point terms was off by 0.18 eV on average (8%), and missed our mark on the changes between like reactions (0.28 eV off, or about 100% of their mean size). On those molecules ωB97M-V (7%) and CCSD(T) (5%) met our marks.", "In a random 44 steps with a whole barrier, a harder search from another seed moved that by a mean 0.04 eV (3%), and lowered no highest saddle by over 0.05 eV, but in two it found only a barrier 0.3 or 0.5 eV (5 or 48%) higher. Of eight with a partial or stray path, it lowered one by 1.05 eV (75% of those barriers' mean). Of 11 with no barrier, it gave a saddle in one. ", "Energies are electronic ones, extrapolated to no smearing, with no zero-point, thermal or entropy terms and no spin–orbit coupling. They hold for this slab and coverage, and the slab's size wasn't varied for this case."], "doubts": ["This is the flat monohydride, whereas a wafer that was last cleaned in HF is rougher and richer in H."], "reacting_bonds": {"mechanism_searched": "The bond parts, and CF₂ bridges its two atoms.", "site_and_mechanism": "directly", "bonds_to_form": ["Si49–C81", "Si48–C81"], "bonds_to_break": ["Si49–Si48"]}, "outcome": "One saddle was found on the path.", "values": [{"quantity": "barrier", "definition": "The energy of the saddle less that of the path's start.", "eV": {"r²SCAN+rVV10": 0.16, "CCSD(T) on a cluster": 0.69, "HSE06-D3(BJ)": 0.37, "rev-vdW-DF2": 0.16, "RPBE": 0.46, "ωB97M-V": 0.69}, "agreement": "The slab's 4 methods with dispersion span 0.53 eV, or 331% of r²SCAN+rVV10's value.", "zero_point_term_to_add_eV": {"r²SCAN+rVV10": 0.03}}, {"quantity": "saddle's energy from the gas", "definition": "The energy of the saddle less that of the reactants apart. It's negative where the saddle lies below the gas's level.", "eV": {"r²SCAN+rVV10": -0.03, "CCSD(T) on a cluster": 0.49, "HSE06-D3(BJ)": 0.19, "rev-vdW-DF2": 0.0, "RPBE": 0.65, "ωB97M-V": 0.47}, "agreement": "The slab's 4 methods with dispersion lie on both sides of zero, and span 0.50 eV. CCSD(T) on a cluster has the opposite sign to r²SCAN+rVV10.", "zero_point_term_to_add_eV": {"r²SCAN+rVV10": 0.06}}, {"quantity": "reverse barrier", "definition": "The energy of the saddle less that of the path's end.", "eV": {"r²SCAN+rVV10": 1.76, "CCSD(T) on a cluster": 2.05, "HSE06-D3(BJ)": 1.87, "rev-vdW-DF2": 1.68, "RPBE": 1.59, "ωB97M-V": 2.16}, "agreement": "The slab's 4 methods with dispersion span 0.48 eV, or 27% of r²SCAN+rVV10's value.", "zero_point_term_to_add_eV": {"r²SCAN+rVV10": -0.05}}, {"quantity": "largest rise", "definition": "Each method's own largest rise from one state to a later one, between the reactants and the products, among the states that it calculated. In r²SCAN+rVV10 it's from the path's start to the saddle.", "eV": {"r²SCAN+rVV10": 0.16, "CCSD(T) on a cluster": 0.69, "HSE06-D3(BJ)": 0.37, "rev-vdW-DF2": 0.16, "RPBE": 0.65, "ωB97M-V": 0.69}, "agreement": "The slab's 4 methods with dispersion span 0.53 eV, or 331% of r²SCAN+rVV10's value.", "zero_point_term_to_add_eV": {"r²SCAN+rVV10": 0.03}}, {"quantity": "adsorption energy", "definition": "The energy of the path's start less that of the reactants apart. It's negative where the gas binds, before it reacts. Only places near the reacting sites were searched.", "eV": {"r²SCAN+rVV10": -0.2, "CCSD(T) on a cluster": -0.2, "HSE06-D3(BJ)": -0.18, "rev-vdW-DF2": -0.16, "RPBE": 0.19, "ωB97M-V": -0.22}, "agreement": "The slab's 4 methods with dispersion agree on the sign, and span 0.06 eV, or 30% of r²SCAN+rVV10's value. RPBE, without dispersion, has the opposite sign to r²SCAN+rVV10.", "zero_point_term_to_add_eV": {"r²SCAN+rVV10": 0.03}}, {"quantity": "reaction energy", "definition": "The energy of the path's end less that of the reactants apart. It's negative where the step releases energy. The product is the minimum in which this path ends, and may not be the lowest.", "eV": {"r²SCAN+rVV10": -1.79, "CCSD(T) on a cluster": -1.57, "HSE06-D3(BJ)": -1.68, "rev-vdW-DF2": -1.67, "RPBE": -0.94, "ωB97M-V": -1.68}, "agreement": "The slab's 4 methods with dispersion agree on the sign, and span 0.12 eV, or 7% of r²SCAN+rVV10's value. RPBE, without dispersion, has the same sign as r²SCAN+rVV10.", "zero_point_term_to_add_eV": {"r²SCAN+rVV10": 0.1}}], "rate_constants": {"about": "log₁₀ of rates in s⁻¹ over one saddle at one site, by harmonic transition-state theory. Each takes its method's energies, and r²SCAN+rVV10's quantum vibrations of the atoms that the zero-point terms cover, with those under 50 cm⁻¹ raised to that. The spread is that of the methods with dispersion. It isn't the whole error, since tunnelling, other paths, anharmonic motion and the other atoms' entropy are left out. None is given where a barrier is too low for the theory, or from a molecule that the method binds by under 3kT. They haven't been checked against measurements, and aren't rates of growth or etching.", "tables": [{"of": "From the gas over the saddle. It's for a free site and an ideal gas at 1 Torr, and holds while adsorbed molecules mostly desorb again. None is given where they would mostly fill the site.", "rates": [{"celsius": 25, "log10_per_second": {"r²SCAN+rVV10": 0.2, "CCSD(T) on a cluster": -8.5, "HSE06-D3(BJ)": -3.5, "rev-vdW-DF2": -0.4, "RPBE": -11.3, "ωB97M-V": -8.3}, "spread_in_decades": 8.7}, {"celsius": 250, "log10_per_second": {"r²SCAN+rVV10": 0.6, "CCSD(T) on a cluster": -4.4, "HSE06-D3(BJ)": -1.6, "rev-vdW-DF2": 0.2, "RPBE": -6.0, "ωB97M-V": -4.3}, "spread_in_decades": 5.0}, {"celsius": 600, "log10_per_second": {"r²SCAN+rVV10": 0.9, "CCSD(T) on a cluster": -2.1, "HSE06-D3(BJ)": -0.4, "rev-vdW-DF2": 0.7, "RPBE": -3.1, "ωB97M-V": -2.0}, "spread_in_decades": 3.0}]}, {"of": "From the path's start over the saddle. The molecule can desorb instead, so this doesn't rank gases by how readily they react.", "rates": [{"celsius": 25, "log10_per_second": {"r²SCAN+rVV10": 7.6, "CCSD(T) on a cluster": -1.2, "HSE06-D3(BJ)": 4.2, "rev-vdW-DF2": 7.7, "RPBE": null, "ωB97M-V": -1.3}, "spread_in_decades": 9.0}, {"celsius": 250, "log10_per_second": {"r²SCAN+rVV10": 8.8, "CCSD(T) on a cluster": 3.8, "HSE06-D3(BJ)": 6.9, "rev-vdW-DF2": null, "RPBE": null, "ωB97M-V": 3.8}}]}, {"of": "Backwards from the path's end over the saddle.", "rates": [{"celsius": 25, "log10_per_second": {"r²SCAN+rVV10": -16.0, "CCSD(T) on a cluster": -21.1, "HSE06-D3(BJ)": -18.0, "rev-vdW-DF2": -14.7, "RPBE": -13.3, "ωB97M-V": -22.9}, "spread_in_decades": 8.2}, {"celsius": 250, "log10_per_second": {"r²SCAN+rVV10": -3.4, "CCSD(T) on a cluster": -6.3, "HSE06-D3(BJ)": -4.5, "rev-vdW-DF2": -2.6, "RPBE": -1.8, "ωB97M-V": -7.3}, "spread_in_decades": 4.7}, {"celsius": 600, "log10_per_second": {"r²SCAN+rVV10": 3.4, "CCSD(T) on a cluster": 1.6, "HSE06-D3(BJ)": 2.7, "rev-vdW-DF2": 3.8, "RPBE": 4.3, "ωB97M-V": 1.0}, "spread_in_decades": 2.8}]}]}, "notes": ["A separate search over sites and conformers found no product of this equation alone that lies more than 0.05 eV below this path's."], "states": {"about": "All of these are r²SCAN+rVV10's, unless a key names another method. An atom's number is its place in the cell, and a bonded neighbour is any atom within about 1.3 times the sum of the covalent radii, which at a saddle can be a mere contact. Energies count from the surface before the step, with any arriving gas far away. An imaginary wavenumber is from DFT's curvature along a direction that the optimiser's model gave, so its size is a lower limit. Stiff vibrations are the harmonic ones above 1300 cm⁻¹, of the atoms around the reacting bonds alone. Bader's charges are left out where their basins were doubtful, and on a slab with covalent bonds between like atoms, where their signs can mislead. Löwdin's are on another scale, and are too positive by the electrons that their orbitals miss, as their mean shows. A slab's gap and edges are those of the whole thin slab at its k-points, surface states and underside included, so they aren't the material's own. Those points omit Γ, so they can overstate even the slab's gap, and serve only to compare states. Where a molecule has no bound empty level, its LUMO is a state of its box. The dipole is the whole cell's, and is positive where its positive end is on top.", "in_order": [{"state": "the surface before the step", "is": "a minimum", "lengths_Å": {"Si49–Si48": 2.36}, "stiff_vibrations_per_cm": [2154, 2157, 2162], "bonded_neighbours_Å": {"Si48": "Si36 2.35, Si56 2.36, Si49 2.36, Si33 2.38", "Si49": "H73 1.49, Si41 2.36, Si48 2.36, Si52 2.41"}, "loewdin_charges_e": {"Si48": 0.02, "Si49": 0.15, "mean of all atoms": 0.04}, "gap_eV": {"r²SCAN+rVV10": 1.69, "HSE06-D3(BJ)": 2.12}, "band_edges_from_the_vacuum_eV": {"r²SCAN+rVV10": {"highest_filled": -5.24, "lowest_empty": -3.56}, "HSE06-D3(BJ)": {"highest_filled": -5.49, "lowest_empty": -3.37}}, "dipole_e_Å": 0.04}, {"state": "the arriving gas", "is": "a molecule of CF₂", "bonded_neighbours_Å": {"C81": "F83 1.30, F82 1.30"}, "loewdin_charges_e": {"C81": 0.46, "mean of all atoms": 0.06}, "homo_lumo_gap_eV": {"r²SCAN+rVV10": 4.26, "HSE06-D3(BJ)": 5.7}}, {"state": "the path's start", "is": "a minimum", "energy_eV": -0.2, "lengths_Å": {"Si49–C81": 3.81, "Si48–C81": 3.72, "Si49–Si48": 2.35}, "stiff_vibrations_per_cm": [2153, 2173, 2177], "bonded_neighbours_Å": {"Si48": "Si36 2.35, Si56 2.35, Si49 2.35, Si33 2.38", "Si49": "H73 1.49, Si48 2.35, Si41 2.36, Si52 2.40", "C81": "F83 1.30, F82 1.30"}, "loewdin_charges_e": {"Si48": 0.03, "Si49": 0.15, "C81": 0.45, "mean of all atoms": 0.04}, "gap_eV": {"r²SCAN+rVV10": 1.63, "HSE06-D3(BJ)": 2.11}, "dipole_e_Å": 0.12}, {"state": "the saddle", "is": "a saddle", "energy_eV": -0.03, "lengths_Å": {"Si49–C81": 2.66, "Si48–C81": 2.03, "Si49–Si48": 2.48}, "angles_deg": {"Si48–Si49–C81": 46, "Si49–Si48–C81": 72}, "imaginary_wavenumber_per_cm": 37, "stiff_vibrations_per_cm": [2154, 2161, 2165], "bonded_neighbours_Å": {"Si48": "C81 2.03, Si56 2.37, Si33 2.40, Si49 2.48, Si36 2.52", "Si49": "H73 1.49, Si41 2.36, Si52 2.37, Si48 2.48", "C81": "F83 1.31, F82 1.33, Si48 2.03"}, "loewdin_charges_e": {"Si48": 0.23, "Si49": 0.21, "C81": 0.36, "mean of all atoms": 0.04}, "gap_eV": {"r²SCAN+rVV10": 1.32, "HSE06-D3(BJ)": 1.78}, "dipole_e_Å": 0.05}, {"state": "the path's end", "is": "a minimum", "energy_eV": -1.79, "lengths_Å": {"Si49–C81": 1.9, "Si48–C81": 1.96, "Si49–Si48": 3.26}, "stiff_vibrations_per_cm": [2158, 2167, 2192], "bonded_neighbours_Å": {"Si48": "C81 1.96, Si56 2.34, Si33 2.37, Si36 2.38", "Si49": "H73 1.49, C81 1.90, Si41 2.35, Si52 2.38", "C81": "F83 1.39, F82 1.40, Si49 1.90, Si48 1.96"}, "loewdin_charges_e": {"Si48": 0.24, "Si49": 0.42, "C81": 0.18, "mean of all atoms": 0.04}, "gap_eV": {"r²SCAN+rVV10": 1.8, "HSE06-D3(BJ)": 2.24}, "dipole_e_Å": -0.1}]}, "structures": {"about": "Positions in Å of the reacting groups and the atoms that hold them, with the vacuum along +z. The minima and saddles are r²SCAN+rVV10's. The slab is periodic in its plane, so two bonded atoms may be printed a cell apart.", "the path's start": "Si33 0.00 5.44 12.50; Si36 2.71 2.72 12.24; Si41 4.15 6.72 13.72; Si48 1.43 4.00 13.75; Si49 3.25 4.92 14.94; Si52 4.94 3.21 14.93; Si56 0.52 2.19 14.94; H73 2.92 5.29 16.35; C81 -0.01 5.43 16.86; F82 0.73 6.17 17.65; F83 -0.73 4.71 17.67", "the saddle": "Si33 0.00 5.45 12.50; Si36 2.68 2.80 12.34; Si41 4.17 6.69 13.69; Si48 1.30 4.11 14.00; Si49 3.44 4.87 15.00; Si52 5.03 3.11 14.91; Si56 0.48 2.12 14.99; H73 3.34 5.29 16.43; C81 0.88 5.27 15.61; F82 1.25 6.54 15.69; F83 0.85 4.81 16.85", "the path's end": "Si33 -0.06 5.43 12.46; Si36 2.71 2.80 12.34; Si41 4.26 6.73 13.70; Si48 1.22 3.95 13.79; Si49 3.83 5.12 15.36; Si52 5.10 3.15 15.00; Si56 0.38 2.08 14.94; H73 4.18 5.67 16.70; C81 1.95 4.91 15.34; F82 1.36 6.19 15.39; F83 1.53 4.30 16.51"}, "run_times": ["search for the step's paths with the learned potential PET-MAD and D3(BJ) (83 atoms): 1,382 s on 16 vCPUs (Intel Xeon).", "starts for a second search with the learned potential PET-MAD and D3(BJ) (83 atoms): 194 s on 8 vCPUs (AMD EPYC).", "searches for saddles and their ends with a learned potential, and not DFT (83 atoms): 65 s on one shared H100.", "single points on a second search's paths with the learned potential PET-MAD and D3(BJ) (83 atoms): 61 s on 4 vCPUs (AMD EPYC).", "r²SCAN+rVV10 relaxation, with the learned potential PET-MAD choosing the steps, 7 runs (80 to 83 atoms): 26 to 126 s each on 16 vCPUs (AMD EPYC, Intel Xeon).", "r²SCAN+rVV10 single point, with a search for lower electronic states, 10 runs (80 to 83 atoms): 54 to 162 s each on 16 vCPUs (AMD EPYC, Intel Xeon).", "r²SCAN+rVV10 relaxation of a molecule in the DFT code, with the learned potential PET-MAD choosing the steps (3 atoms): 23 s on 8 vCPUs (AMD EPYC).", "r²SCAN+rVV10 single point of a molecule in the DFT code, with a search for lower electronic states (3 atoms): 26 s on 8 vCPUs (AMD EPYC).", "r²SCAN+rVV10 search for saddles and their ends in the DFT code, with the learned potential PET-MAD choosing the steps (83 atoms): 1,073 s on 16 vCPUs (AMD EPYC).", "search for the lowest product with the learned potential PET-MAD and D3(BJ) (83 atoms): 191 s on 16 vCPUs (AMD EPYC).", "first guesses at the step's saddles with the learned potential PET-MAD and D3(BJ) (83 atoms): 100 s on 16 vCPUs (Intel Xeon).", "relaxations with a learned potential, and not DFT (83 atoms): 20 s on one shared H100.", "checks of the proposed structures with the learned potential PET-MAD and D3(BJ) (83 atoms): 20 s on 8 vCPUs (AMD EPYC).", "rev-vdW-DF2 single point of a molecule in the DFT code, with a search for lower electronic states (3 atoms): 15 s on 8 vCPUs (AMD EPYC).", "RPBE single point of a molecule in the DFT code, with a search for lower electronic states (3 atoms): 8 s on 8 vCPUs (AMD EPYC).", "HSE06-D3(BJ) single point of a molecule in the DFT code, with a search for lower electronic states (3 atoms): 16 s on 8 vCPUs (AMD EPYC).", "ωB97M-V single point of a molecule in the DFT code, with a search for lower electronic states (3 atoms): 32 s on 8 vCPUs (AMD EPYC).", "rev-vdW-DF2 single point, with a search for lower electronic states (80 atoms): 30 s on 16 vCPUs (AMD EPYC).", "RPBE single point, with a search for lower electronic states (80 atoms): 23 s on 16 vCPUs (AMD EPYC).", "HSE06-D3(BJ) single point, with a search for lower electronic states (80 atoms): 16 s on one H200.", "ωB97M-V single point, with a search for lower electronic states (80 atoms): 36 s on one H200.", "rev-vdW-DF2 single points on 3 structures in the DFT code, with a search for lower electronic states (83 atoms): 173 s on 16 vCPUs (Intel Xeon).", "RPBE single points on 3 structures in the DFT code, with a search for lower electronic states (83 atoms): 234 s on 16 vCPUs (Intel Xeon).", "HSE06-D3(BJ) single points on 3 structures in the DFT code, with a search for lower electronic states (83 atoms): 41 s on one H200.", "ωB97M-V single points on 3 structures in the DFT code, with a search for lower electronic states (83 atoms): 112 s on one H200.", "r²SCAN+rVV10 force constants by finite differences in the DFT code, 4 runs (80 to 83 atoms): 332 to 880 s each on 16 vCPUs (AMD EPYC, Intel Xeon).", "r²SCAN+rVV10 force constants by finite differences in the DFT code (3 atoms): 42 s on 8 vCPUs (AMD EPYC).", "single points of a molecule or a capped cluster in HSE06-D3(BJ), ωB97M-V, r²SCAN+rVV10, in a triple-zeta basis, in the DFT code, 5 runs (3 to 28 atoms): 3 to 68 s each on 8 vCPUs (AMD EPYC, Intel Xeon).", "CCSD(T) of a molecule or a capped cluster in a triple-zeta basis, with MP2 in a quadruple-zeta one, in the DFT code, 4 runs (25 to 28 atoms): 62 to 1,431 s each on 32 vCPUs (AMD EPYC, Intel Xeon).", "CCSD(T) of a molecule or a capped cluster in a triple-zeta basis, with MP2 in a quadruple-zeta one, in the DFT code (3 atoms): 6 s on 8 vCPUs (AMD EPYC)."]}